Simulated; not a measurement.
{"formula": "CdGaCl5", "space_group": "C2/c", "property": "effective masses", "method": {"name": "r²SCAN+rVV10 without spin–orbit coupling or phonons, as the bare bands' conductivity masses, averaged over each edge's carriers at 300 K", "program": "The DFT code and BoltzTraP2 26.3.1", "known_error": "We have no test on bands as narrow as its holes', whose masses depend strongly on the functional, and whose real carriers often hop as small polarons, while in our tests the electrons' masses of 12 semiconductors were 8% off HSE06's."}, "notes": ["A carrier's mass is the harmonic mean over directions.", "The distance to the next band is the least at one k-point, among the states within 0.1 eV of the edge.", "The remaining notes are on the crystal's structure and ground state.", "The gap of a halide in r²SCAN+rVV10 is typically 25 to 35% too narrow, by our tests."], "structure": {"cell": {"a": 9.785, "b": 9.332, "c": 9.459, "beta": 117.84}, "sites": [["Cd", "4a", 0, 0, 0], ["Ga", "4e", 0, 0.4108, 0.25], ["Cl", "4e", 0, 0.9124, 0.25], ["Cl", "8f", 0.0247, 0.2864, 0.4557], ["Cl", "8f", 0.1972, 0.4419, 0.8374]], "relaxed_in": "r²SCAN+rVV10", "starting_structure": "a calculated one from the Alexandria database"}, "values": {"electron_mass_mₑ": 0.42, "electron_masses_by_direction_mₑ": {"at 4° from the normal to the ab plane": 0.33, "at 4° from a": 0.44, "along b": 0.55}, "electron_density_of_states_mass_mₑ": 0.42, "effective_density_of_conduction_states_at_300_K_per_cm3": 6.8e+18, "conduction_bottom_at": "Γ", "distance_to_the_next_conduction_band_eV": 1.5, "hole_mass_mₑ": 4.7, "hole_masses_by_direction_mₑ": {"at 14° from c": 3.0, "at 14° from the normal to the bc plane": 5.0, "along b": 9.4}, "hole_density_of_states_mass_mₑ": 7.5, "effective_density_of_valence_states_at_300_K_per_cm3": 5.2e+20, "valence_top_at": "Γ", "distance_to_the_next_valence_band_eV": 0.0}, "ground_state": {"method": "r²SCAN+rVV10", "program": "dft", "energy_above_hull_meV_per_atom": 52, "magnetic_order": "none"}, "run_times": {"this_property": ["r²SCAN+rVV10 single point with band energies, 6 runs (14 atoms, 30 k-points): from 6 s (bands at 44 k-points) to 48 s (bands at 320 k-points) on 16 vCPUs, summing to 2.4 min.", "BoltzTraP2, band interpolation and Boltzmann transport (14 atoms, 7 bands, 626 irreducible k-points): 16 s on 4 vCPUs (AMD EPYC).", "Together these used 39 vCPU-minutes."]}}